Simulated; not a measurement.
{"formula": "Cs2AgBiCl6", "space_group": "Fm-3m", "property": "the elastic constants, and the bulk, shear and Young's moduli", "method": {"name": "small strains, starting from the crystal as relaxed in SCAN", "program": "VASP 6.6.1", "run_in": "SCAN", "as_run": ["VASP strained the relaxed crystal, in SCAN."], "in_general": "The cell is strained slightly along each independent direction, its atoms are relaxed, and the elastic constants are read from the stresses, in the ground state's own method and magnetic order. The moduli are Hill's means for a dense polycrystal at 0 K. They say how a perfect crystal gives at first, and nothing of when it yields or breaks. Our DFT code, VASP or ABINIT gives the forces and stresses, and our own scripts fit the constants to them. Outside our DFT code they also relax the atoms, and they correct VASP's stress for its cutoff."}, "notes": ["VASP strained the relaxed crystal, in SCAN."], "structure": {"cell": {"a": 10.775}, "sites": [["Cs", "8c", 0.25, 0.25, 0.25], ["Ag", "4a", 0, 0, 0], ["Bi", "4b", 0.5, 0.5, 0.5], ["Cl", "24e", 0.2489, 0, 0]], "relaxed_in": "SCAN", "starting_structure": "a measured one from the Crystallography Open Database"}, "values": {"bulk_modulus_in_GPa": 30, "shear_modulus_in_GPa": 12, "Young's_modulus_in_GPa": 31}, "notes_on_the_results": {"notes": ["Elastic constants in GPa (atoms relaxed under strains of about 1%): C₁₁ = 50.2, C₁₂ = 19.5, C₄₄ = 9.5.", "A polycrystal, by Hill's mean: bulk modulus 29.7 GPa, shear modulus 11.5 GPa, Young's modulus 30.6 GPa, Poisson's ratio 0.33."]}, "run_times": {"this_calculation": ["The learned potential PET-OMat, finite-difference Hessian to precondition DFT's relaxation, 3 runs (10 atoms): 11 to 12 s each on 4 vCPUs (AMD EPYC), summing to 35 s.", "VASP, SCAN relaxation in a fixed cell for the elastic constants, 3 runs (10 atoms, 4×4×4 k-mesh): from 2.1 min (2 steps) to 6.6 min (4 steps) on 16 vCPUs, summing to 14 min.", "Together these used 3.8 vCPU-hours."]}}